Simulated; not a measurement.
{"material": "Y₃Au₂ on Ge(110)", "family": "metallic compounds on silicon and germanium", "design": {"semiconductor": "Ge", "face": "(110)", "contact": "Y3Au2"}, "name": "Y₃Au₂ on Ge(110)", "semiconductor": "Ge", "semiconductor_face": "(110)", "contact": "Y3Au2", "contact_structure": "relaxed from COD 2018283", "contact_space_group": "P4/mbm", "spin": "none, so any magnetic order is left out", "terminating_element": null, "segregated_element": null, "method": "Periodic cells of alternating semiconductor and contact, each with two interfaces and its own orientation of the contact, which takes the strain. The learned potential PET-MAD chose each cell's endings and arrangement. Our DFT code then relaxed all but the semiconductor's middle in r²SCAN (PAW, 480 eV). A barrier joins r²SCAN's Fermi level to the bulk's HSE06 band edges through the electrostatic potential in that middle, with spin–orbit coupling in the valence edge. It and the interface energy are means of the cell's two interfaces. The interface energy is against the bulk semiconductor and the strained contact, whose strain energy is the learned potential's, at the chemical potentials given, which are in the middle of any range that is left free, and against the pure element for any added atoms. That with no reservoir has each cell at the potentials that favour it least, of those that the two crystals allow. A relaxation has settled once its forces are under 0.12 eV/Å and the next step promises under 0.03 eV, or once they are under 0.35 eV/Å and two steps have gained under 0.03 eV.", "check_against_measurements": {"summary": "This method failed its comparison with measurements on such contacts. Against published barriers of 12 compound contacts on Si and Ge, half of them sputtered nitrides and most with one reading, it was 0.30 eV off (root mean square). The difference between two contacts was 0.36 eV off, which is worse than the 0.26 eV of predicting none, and had the right sign in only 7 of 18 pairs that differ by 0.2 eV or more. Three of the nitrides, including the worst miss, had an amorphous layer at the interface, which the calculation lacks, but it fails without them too. SiGe and interface energies are unchecked. So these values are this method's, and aren't known to be a real contact's.", "properties": {}}, "known_limit": "In the comparison with measurements, six of the seven contacts on Ge whose electron barriers were calculated under 0.35 eV measure 0.49 to 0.60 eV. So a low calculated electron barrier on Ge, or a high one for holes, is probably not a real contact's.", "notes": ["every interface is clean and at 0 K; the search lets the outer 3 to 4 Å of each crystal mix, which for a reactive metal can take up most or all of the contact, as that may be only 11 Å thick", "the search is short and can miss the lowest arrangement, and the barriers have no image lowering or band bending", "the k-mesh is shifted to leave out the zone's centre, so states at a band's very edge aren't sampled; a negative barrier means that the Fermi level lies in the band, and its size is rough", "VASP supplied the band edges' small steps from the k-mesh to the true extrema, and the spin–orbit shift"], "caution": "Some of these results are doubtful; see the notes after them.", "electron_barrier_eV": 0.37, "hole_barrier_eV": 0.28, "hse06_band_gap_eV": 0.65, "interface_energy_J_per_m2": -0.85, "interface_energy_with_no_reservoir_J_per_m2": -0.55, "values_are": "means over the cells", "cells_without_a_result": 0, "barrier_standard_error_eV": 0.13, "barrier_standard_error_is": "from the difference between a cell's two interfaces", "chemical_potentials_against_the_elements_eV": {"Ge": 0.0, "Y": -0.65, "Au": -0.98}, "cells": [{"contact_face": "(110)", "contact_strains_percent": [4.9, -1.2], "area_angstrom2": 91.1, "formula": "Au16Ge103Y30", "electron_barrier_eV": 0.32, "hole_barrier_eV": 0.33, "interface_energy_J_per_m2": -0.92, "rough_electron_barriers_at_the_semiconductors_upper_and_lower_faces_from_the_field_in_its_middle_eV": [0.15, 0.49], "k_mesh": [4, 2, 1], "largest_force_eV_per_angstrom": 0.077, "relaxation_settled": true, "thickest_mixed_layer_angstrom": 3.8, "contact_atoms": 46, "contact_atoms_over_3.6_angstrom_from_the_semiconductors": 17, "structure_from_the_learned_potential": {"lattice_angstrom": [[8.027, 0.0, 0.0], [0.0, 11.351, 0.0], [-0.011, 0.032, 38.617]], "species": ["Au", "Au", "Au", "Au", "Y", "Y", "Y", "Y", "Au", "Au", "Y", "Y", "Ge", "Ge", "Ge", "Y", "Y", "Ge", "Ge", "Y", "Ge", "Ge", "Y", "Ge", "Ge", "Ge", "Ge", "Ge", "Ge", "Ge", "Ge", "Ge", "Ge", "Ge", "Ge", "Ge", "Ge", "Ge", "Ge", "Ge", "Ge", "Ge", "Ge", "Ge", "Ge", "Ge", "Ge", "Ge", "Ge", "Ge", "Ge", "Ge", "Ge", "Ge", "Ge", "Ge", "Ge", "Ge", "Ge", "Ge", "Ge", "Ge", "Ge", "Ge", "Ge", "Ge", "Ge", "Ge", "Ge", "Ge", "Ge", "Ge", "Ge", "Ge", "Ge", "Ge", "Ge", "Ge", "Ge", "Ge", "Ge", "Ge", "Ge", "Ge", "Ge", "Ge", "Ge", "Ge", "Ge", "Ge", "Ge", "Ge", "Ge", "Ge", "Ge", "Ge", "Ge", "Ge", "Ge", "Ge", "Ge", "Ge", "Ge", "Ge", "Ge", "Ge", "Ge", "Ge", "Ge", "Y", "Y", "Ge", "Ge", "Ge", "Ge", "Ge", "Ge", "Y", "Y", "Y", "Y", "Ge", "Ge", "Ge", "Ge", "Y", "Y", "Au", "Au", "Y", "Y", "Au", "Au", "Y", "Y", "Au", "Au", "Au", "Au", "Y", "Y", "Y", "Y", "Y", "Y", "Y", "Y", "Au", "Au"], "cartesian_positions_angstrom": [[2.016, 7.481, -16.521], [6.033, 7.445, -16.515], [2.019, 10.458, -16.153], [6.03, 10.448, -16.164], [8.024, 1.33, -16.06], [4.042, 1.331, -16.061], [4.031, 5.145, -15.952], [8.024, 5.145, -15.947], [2.015, 3.216, -14.883], [6.027, 3.294, -14.836], [8.011, 8.784, -14.59], [4.053, 8.781, -14.591], [2.016, 6.516, -13.964], [8.026, 2.607, -13.349], [4.025, 2.605, -13.348], [6.027, 0.474, -12.916], [2.016, 0.494, -12.927], [6.028, 8.326, -12.216], [2.014, 8.343, -12.081], [2.011, 4.259, -11.989], [4.029, 9.888, -11.931], [8.026, 9.89, -11.931], [6.023, 4.126, -11.892], [2.007, 1.625, -10.195], [6.021, 1.597, -10.174], [8.022, 5.563, -10.17], [4.025, 5.563, -10.171], [6.025, 7.069, -10.068], [2.012, 7.022, -9.991], [4.006, 0.099, -9.995], [0.012, 0.099, -9.995], [8.027, 4.284, -8.049], [4.022, 4.285, -8.049], [6.024, 2.841, -8.034], [2.012, 2.846, -8.039], [6.022, 8.502, -8.053], [2.008, 8.513, -8.034], [4.018, 9.94, -8.039], [8.025, 9.941, -8.039], [6.02, 7.095, -6.02], [6.02, 1.419, -6.02], [2.007, 7.095, -6.02], [2.007, 1.419, -6.02], [0.0, 0.0, -6.02], [0.0, 5.676, -6.02], [4.013, 0.0, -6.02], [4.013, 5.676, -6.02], [0.0, 9.932, -4.013], [0.0, 4.257, -4.013], [4.013, 9.932, -4.013], [4.013, 4.257, -4.013], [2.007, 2.838, -4.013], [2.007, 8.514, -4.013], [6.02, 2.838, -4.013], [6.02, 8.514, -4.013], [2.007, 1.419, -2.007], [2.007, 7.095, -2.007], [6.02, 1.419, -2.007], [6.02, 7.095, -2.007], [4.013, 5.676, -2.007], [4.013, 0.0, -2.007], [0.0, 5.676, -2.007], [0.0, 0.0, -2.007], [4.013, 4.257, 0.0], [4.013, 9.932, 0.0], [0.0, 4.257, 0.0], [0.0, 9.932, 0.0], [6.02, 8.514, 0.0], [6.02, 2.838, 0.0], [2.007, 8.514, 0.0], [2.007, 2.838, 0.0], [6.02, 7.095, 2.007], [6.02, 1.419, 2.007], [2.007, 7.095, 2.007], [2.007, 1.419, 2.007], [0.0, 0.0, 2.007], [0.0, 5.676, 2.007], [4.013, 0.0, 2.007], [4.013, 5.676, 2.007], [0.0, 9.932, 4.013], [0.0, 4.257, 4.013], [4.013, 9.932, 4.013], [4.013, 4.257, 4.013], [2.007, 2.838, 4.013], [2.007, 8.514, 4.013], [6.02, 2.838, 4.013], [6.02, 8.514, 4.013], [2.007, 1.419, 6.02], [2.007, 7.095, 6.02], [6.02, 1.419, 6.02], [6.02, 7.095, 6.02], [4.013, 5.676, 6.02], [4.013, 0.0, 6.02], [0.0, 5.676, 6.02], [0.0, 0.0, 6.02], [-0.001, 9.869, 7.973], [4.012, 9.87, 7.972], [6.021, 2.86, 8.056], [2.007, 2.86, 8.056], [2.006, 8.472, 8.019], [6.019, 8.472, 8.019], [4.014, 4.37, 8.135], [0.0, 4.37, 8.135], [2.009, 1.108, 9.91], [6.021, 1.109, 9.91], [0.0, 11.011, 10.106], [4.013, 11.011, 10.107], [2.006, 7.198, 10.123], [6.02, 7.2, 10.124], [-0.0, 2.876, 10.901], [4.012, 2.876, 10.901], [0.0, 5.727, 10.347], [4.014, 5.727, 10.347], [2.007, 8.74, 12.096], [6.02, 8.741, 12.096], [2.006, 2.433, 12.921], [6.019, 2.426, 12.919], [-0.002, 10.84, 12.965], [4.012, 10.84, 12.965], [6.021, 5.555, 12.911], [2.007, 5.557, 12.913], [4.016, 7.808, 13.505], [-0.0, 7.808, 13.505], [6.019, 0.541, 14.753], [2.006, 0.545, 14.752], [-0.002, 2.859, 15.005], [4.016, 2.86, 15.005], [2.009, 9.029, 15.215], [6.023, 9.022, 15.236], [0.001, 6.895, 16.359], [4.016, 6.895, 16.359], [2.006, 4.696, 16.59], [6.02, 4.695, 16.606], [0.001, 10.722, 16.757], [4.014, 10.722, 16.757], [6.018, 1.76, 17.096], [2.006, 1.762, 17.093], [2.006, 8.831, 18.097], [6.02, 8.828, 18.141], [4.01, 3.371, 18.661], [-0.004, 3.369, 18.661], [2.006, 0.592, 19.716], [6.018, 0.556, 19.709], [2.001, 6.168, 19.463], [6.016, 6.143, 19.465], [3.987, 9.048, 20.371], [0.027, 9.051, 20.37], [2.004, 3.395, 20.931], [6.019, 3.366, 20.94]]}, "structure_relaxed_in_r2scan": {"lattice_angstrom": [[8.027, 0.0, 0.0], [0.0, 11.351, 0.0], [-0.004, 0.024, 38.594]], "species": ["Au", "Au", "Au", "Au", "Y", "Y", "Y", "Y", "Au", "Au", "Y", "Y", "Ge", "Ge", "Ge", "Y", "Y", "Ge", "Ge", "Y", "Ge", "Ge", "Y", "Ge", "Ge", "Ge", "Ge", "Ge", "Ge", "Ge", "Ge", "Ge", "Ge", "Ge", "Ge", "Ge", "Ge", "Ge", "Ge", "Ge", "Ge", "Ge", "Ge", "Ge", "Ge", "Ge", "Ge", "Ge", "Ge", "Ge", "Ge", "Ge", "Ge", "Ge", "Ge", "Ge", "Ge", "Ge", "Ge", "Ge", "Ge", "Ge", "Ge", "Ge", "Ge", "Ge", "Ge", "Ge", "Ge", "Ge", "Ge", "Ge", "Ge", "Ge", "Ge", "Ge", "Ge", "Ge", "Ge", "Ge", "Ge", "Ge", "Ge", "Ge", "Ge", "Ge", "Ge", "Ge", "Ge", "Ge", "Ge", "Ge", "Ge", "Ge", "Ge", "Ge", "Ge", "Ge", "Ge", "Ge", "Ge", "Ge", "Ge", "Ge", "Ge", "Ge", "Ge", "Ge", "Ge", "Y", "Y", "Ge", "Ge", "Ge", "Ge", "Ge", "Ge", "Y", "Y", "Y", "Y", "Ge", "Ge", "Ge", "Ge", "Y", "Y", "Au", "Au", "Y", "Y", "Au", "Au", "Y", "Y", "Au", "Au", "Au", "Au", "Y", "Y", "Y", "Y", "Y", "Y", "Y", "Y", "Au", "Au"], "cartesian_positions_angstrom": [[2.011, 7.432, -16.535], [6.025, 7.39, -16.486], [2.011, 10.465, -16.215], [6.025, 10.431, -16.224], [8.012, 1.3, -16.056], [4.036, 1.3, -16.056], [4.015, 5.12, -15.964], [8.033, 5.12, -15.962], [2.01, 3.173, -14.874], [6.024, 3.254, -14.839], [8.002, 8.768, -14.623], [4.048, 8.768, -14.622], [2.012, 6.527, -13.974], [8.02, 2.586, -13.314], [4.027, 2.586, -13.314], [6.023, 0.471, -12.877], [2.01, 0.49, -12.912], [6.023, 8.346, -12.223], [2.01, 8.337, -12.11], [2.009, 4.281, -12.034], [4.028, 9.904, -11.941], [8.018, 9.903, -11.941], [6.022, 4.16, -11.956], [2.007, 1.668, -10.192], [6.02, 1.633, -10.166], [8.017, 5.561, -10.148], [4.026, 5.561, -10.148], [6.022, 7.078, -10.067], [2.008, 7.026, -10.006], [3.995, 0.124, -9.987], [0.02, 0.123, -9.987], [8.023, 4.288, -8.035], [4.019, 4.288, -8.035], [6.021, 2.847, -8.016], [2.007, 2.855, -8.025], [6.02, 8.506, -8.049], [2.007, 8.518, -8.037], [4.019, 9.941, -8.046], [8.023, 9.94, -8.046], [6.02, 7.095, -6.02], [6.02, 1.419, -6.02], [2.007, 7.095, -6.02], [2.007, 1.419, -6.02], [0.0, 0.0, -6.02], [0.0, 5.676, -6.02], [4.013, 0.0, -6.02], [4.013, 5.676, -6.02], [0.0, 9.932, -4.013], [0.0, 4.257, -4.013], [4.013, 9.932, -4.013], [4.013, 4.257, -4.013], [2.007, 2.838, -4.013], [2.007, 8.514, -4.013], [6.02, 2.838, -4.013], [6.02, 8.514, -4.013], [2.007, 1.419, -2.007], [2.007, 7.095, -2.007], [6.02, 1.419, -2.007], [6.02, 7.095, -2.007], [4.013, 5.676, -2.007], [4.013, 0.0, -2.007], [0.0, 5.676, -2.007], [0.0, 0.0, -2.007], [4.013, 4.257, 0.0], [4.013, 9.932, 0.0], [0.0, 4.257, 0.0], [0.0, 9.932, 0.0], [6.02, 8.514, 0.0], [6.02, 2.838, 0.0], [2.007, 8.514, 0.0], [2.007, 2.838, 0.0], [6.02, 7.095, 2.007], [6.02, 1.419, 2.007], [2.007, 7.095, 2.007], [2.007, 1.419, 2.007], [0.0, 0.0, 2.007], [0.0, 5.676, 2.007], [4.013, 0.0, 2.007], [4.013, 5.676, 2.007], [0.0, 9.932, 4.013], [0.0, 4.257, 4.013], [4.013, 9.932, 4.013], [4.013, 4.257, 4.013], [2.007, 2.838, 4.013], [2.007, 8.514, 4.013], [6.02, 2.838, 4.013], [6.02, 8.514, 4.013], [2.007, 1.419, 6.02], [2.007, 7.095, 6.02], [6.02, 1.419, 6.02], [6.02, 7.095, 6.02], [4.013, 5.676, 6.02], [4.013, 0.0, 6.02], [0.0, 5.676, 6.02], [0.0, 0.0, 6.02], [-0.0, 9.877, 7.974], [4.013, 9.877, 7.974], [6.02, 2.876, 8.044], [2.007, 2.875, 8.043], [2.006, 8.479, 8.013], [6.02, 8.479, 8.012], [4.012, 4.376, 8.145], [0.0, 4.376, 8.144], [2.007, 1.131, 9.858], [6.021, 1.132, 9.861], [0.001, 11.039, 10.097], [4.014, 11.039, 10.097], [2.007, 7.204, 10.109], [6.02, 7.207, 10.106], [0.002, 2.862, 10.882], [4.012, 2.862, 10.882], [-0.001, 5.737, 10.355], [4.014, 5.736, 10.355], [2.006, 8.744, 12.079], [6.019, 8.738, 12.08], [2.007, 2.569, 12.972], [6.021, 2.557, 12.967], [-0.003, 10.826, 12.957], [4.014, 10.826, 12.957], [6.02, 5.577, 12.944], [2.006, 5.583, 12.953], [4.016, 7.78, 13.475], [-0.003, 7.78, 13.475], [6.019, 0.538, 14.713], [2.006, 0.545, 14.705], [-0.004, 2.893, 15.053], [4.017, 2.893, 15.053], [2.008, 8.969, 15.169], [6.021, 8.983, 15.189], [0.001, 6.878, 16.332], [4.013, 6.878, 16.332], [2.007, 4.716, 16.653], [6.02, 4.72, 16.668], [0.008, 10.693, 16.681], [4.005, 10.692, 16.681], [6.019, 1.709, 17.083], [2.007, 1.726, 17.074], [2.007, 8.841, 18.065], [6.019, 8.855, 18.115], [4.029, 3.294, 18.67], [-0.018, 3.294, 18.669], [2.007, 0.574, 19.683], [6.02, 0.486, 19.677], [2.005, 6.103, 19.419], [6.019, 6.12, 19.418], [3.943, 8.989, 20.362], [0.07, 8.99, 20.362], [2.005, 3.403, 20.92], [6.02, 3.374, 20.932]]}}, {"contact_face": "(100)", "contact_strains_percent": [-1.1, -1.2], "area_angstrom2": 91.1, "formula": "Au23Ge112Y39", "electron_barrier_eV": 0.43, "hole_barrier_eV": 0.23, "interface_energy_J_per_m2": -0.78, "rough_electron_barriers_at_the_semiconductors_upper_and_lower_faces_from_the_field_in_its_middle_eV": [0.23, 0.62], "k_mesh": [4, 2, 1], "largest_force_eV_per_angstrom": 0.088, "relaxation_settled": true, "thickest_mixed_layer_angstrom": 4.8, "contact_atoms": 62, "contact_atoms_over_3.6_angstrom_from_the_semiconductors": 30, "structure_from_the_learned_potential": {"lattice_angstrom": [[8.027, 0.0, 0.0], [0.0, 11.351, 0.0], [-2.167, 3.299, 44.853]], "species": ["Au", "Au", "Au", "Y", "Y", "Y", "Au", "Y", "Au", "Au", "Y", "Ge", "Ge", "Ge", "Ge", "Y", "Y", "Ge", "Y", "Ge", "Ge", "Y", "Ge", "Y", "Ge", "Ge", "Ge", "Ge", "Ge", "Ge", "Ge", "Ge", "Ge", "Ge", "Ge", "Ge", "Ge", "Ge", "Ge", "Ge", "Ge", "Ge", "Ge", "Ge", "Ge", "Ge", "Ge", "Ge", "Ge", "Ge", "Ge", "Ge", "Ge", "Ge", "Ge", "Ge", "Ge", "Ge", "Ge", "Ge", "Ge", "Ge", "Ge", "Ge", "Ge", "Ge", "Ge", "Ge", "Ge", "Ge", "Ge", "Ge", "Ge", "Ge", "Ge", "Ge", "Ge", "Ge", "Ge", "Ge", "Ge", "Ge", "Ge", "Ge", "Ge", "Ge", "Ge", "Ge", "Ge", "Ge", "Ge", "Ge", "Ge", "Ge", "Ge", "Ge", "Ge", "Ge", "Ge", "Ge", "Ge", "Ge", "Ge", "Ge", "Ge", "Ge", "Ge", "Ge", "Ge", "Ge", "Ge", "Ge", "Ge", "Ge", "Ge", "Ge", "Ge", "Ge", "Ge", "Ge", "Y", "Ge", "Ge", "Ge", "Ge", "Y", "Y", "Y", "Y", "Ge", "Ge", "Ge", "Y", "Y", "Au", "Y", "Y", "Ge", "Au", "Au", "Au", "Y", "Y", "Au", "Au", "Au", "Au", "Y", "Y", "Y", "Y", "Y", "Y", "Au", "Au", "Au", "Y", "Y", "Y", "Au", "Au", "Au", "Y", "Y", "Y", "Y", "Y", "Y", "Au", "Au", "Au", "Y", "Y", "Y"], "cartesian_positions_angstrom": [[6.102, 10.316, -16.863], [6.101, 2.734, -16.844], [6.125, 6.465, -16.723], [0.619, 4.678, -16.527], [0.337, 0.875, -16.245], [0.407, 8.338, -16.153], [3.41, 0.371, -15.302], [4.498, 4.417, -14.981], [2.569, 6.862, -14.795], [2.023, 2.84, -14.752], [4.61, 9.002, -14.668], [7.362, 10.261, -14.379], [7.164, 3.238, -14.364], [7.299, 5.94, -14.169], [5.037, 6.6, -13.143], [5.752, 0.802, -12.995], [1.779, 11.168, -12.832], [3.322, 2.527, -12.461], [1.841, 5.167, -12.377], [0.494, 2.422, -12.37], [2.235, 8.305, -12.316], [7.257, 8.438, -12.172], [4.388, 9.667, -11.821], [6.056, 4.265, -11.721], [-0.015, 11.219, -10.313], [2.102, 1.446, -10.18], [6.109, 1.525, -10.149], [7.959, 5.761, -10.11], [3.926, 5.57, -10.085], [2.013, 7.168, -10.041], [4.107, 11.333, -10.005], [5.791, 7.216, -10.069], [8.014, 9.995, -8.116], [1.994, 2.819, -8.09], [8.031, 4.314, -8.081], [6.039, 2.84, -8.056], [4.002, 4.249, -8.025], [2.003, 8.571, -8.011], [4.054, 9.925, -7.991], [6.042, 8.505, -7.994], [6.02, 7.095, -6.02], [6.02, 1.419, -6.02], [2.007, 7.095, -6.02], [2.007, 1.419, -6.02], [0.0, 0.0, -6.02], [0.0, 5.676, -6.02], [4.013, 0.0, -6.02], [4.013, 5.676, -6.02], [0.0, 9.932, -4.013], [0.0, 4.257, -4.013], [4.013, 9.932, -4.013], [4.013, 4.257, -4.013], [2.007, 2.838, -4.013], [2.007, 8.514, -4.013], [6.02, 2.838, -4.013], [6.02, 8.514, -4.013], [2.007, 1.419, -2.007], [2.007, 7.095, -2.007], [6.02, 1.419, -2.007], [6.02, 7.095, -2.007], [4.013, 5.676, -2.007], [4.013, 0.0, -2.007], [0.0, 5.676, -2.007], [0.0, 0.0, -2.007], [4.013, 4.257, 0.0], [4.013, 9.932, 0.0], [0.0, 4.257, 0.0], [0.0, 9.932, 0.0], [6.02, 8.514, 0.0], [6.02, 2.838, 0.0], [2.007, 8.514, 0.0], [2.007, 2.838, 0.0], [6.02, 7.095, 2.007], [6.02, 1.419, 2.007], [2.007, 7.095, 2.007], [2.007, 1.419, 2.007], [0.0, 0.0, 2.007], [0.0, 5.676, 2.007], [4.013, 0.0, 2.007], [4.013, 5.676, 2.007], [0.0, 9.932, 4.013], [0.0, 4.257, 4.013], [4.013, 9.932, 4.013], [4.013, 4.257, 4.013], [2.007, 2.838, 4.013], [2.007, 8.514, 4.013], [6.02, 2.838, 4.013], [6.02, 8.514, 4.013], [2.007, 1.419, 6.02], [2.007, 7.095, 6.02], [6.02, 1.419, 6.02], [6.02, 7.095, 6.02], [4.013, 5.676, 6.02], [4.013, 0.0, 6.02], [0.0, 5.676, 6.02], [0.0, 0.0, 6.02], [2.003, 2.906, 7.988], [0.013, 9.875, 7.991], [6.015, 2.886, 7.994], [3.996, 9.887, 8.007], [6.015, 8.498, 8.027], [2.008, 8.447, 8.08], [8.014, 4.322, 8.087], [4.019, 4.325, 8.091], [1.998, 1.364, 9.869], [6.023, 1.395, 9.917], [8.023, 11.326, 9.933], [4.011, 11.339, 9.964], [6.019, 7.212, 10.127], [0.034, 5.697, 10.177], [3.977, 5.685, 10.194], [2.009, 7.174, 10.22], [0.066, 10.058, 12.023], [1.969, 2.398, 12.029], [6.051, 2.567, 12.017], [3.943, 10.063, 12.056], [0.125, 4.023, 12.128], [3.878, 3.963, 12.149], [6.028, 8.668, 12.267], [1.992, 8.47, 12.348], [5.99, 5.799, 12.709], [0.047, 0.339, 13.909], [3.941, 0.269, 14.046], [0.151, 5.26, 14.48], [3.906, 5.048, 14.512], [4.01, 8.426, 14.672], [-0.007, 8.407, 14.733], [5.879, 2.484, 14.778], [2.09, 2.554, 14.831], [6.011, 10.646, 15.188], [2.062, 10.528, 15.474], [-0.028, 3.602, 16.457], [5.823, 5.623, 16.692], [-0.012, 0.585, 16.859], [3.831, 3.376, 17.092], [2.054, 5.819, 16.793], [4.161, 0.375, 17.402], [7.803, 7.458, 17.509], [4.102, 7.922, 17.616], [6.403, 9.691, 17.698], [6.282, 2.486, 18.074], [1.681, 9.343, 18.278], [1.509, 2.92, 18.807], [4.211, 9.922, 19.941], [4.148, 2.212, 20.047], [3.972, 5.816, 19.682], [0.92, 5.866, 19.515], [6.355, 7.82, 20.013], [6.765, 0.281, 20.116], [6.465, 4.232, 20.333], [2.407, 7.823, 21.441], [2.24, 0.275, 21.337], [2.33, 4.222, 21.714], [0.003, 9.584, 21.899], [0.012, 2.275, 21.922], [-0.139, 6.22, 22.15], [5.104, 9.789, 22.854], [5.057, 2.142, 22.848], [5.087, 6.09, 22.968], [2.234, 9.831, 23.968], [2.19, 2.147, 23.996], [2.173, 6.069, 24.054], [-0.129, 7.953, 24.528], [-0.193, 0.31, 24.258], [-0.259, 4.123, 24.348], [3.783, 7.942, 25.729], [3.878, 0.336, 25.704], [3.841, 4.109, 25.608], [6.27, 9.922, 26.06], [6.264, 2.189, 26.1], [6.186, 5.99, 26.023], [1.17, 9.964, 27.226], [1.084, 2.214, 27.053], [1.081, 5.815, 27.272]]}, "structure_relaxed_in_r2scan": {"lattice_angstrom": [[8.027, 0.0, 0.0], [0.0, 11.351, 0.0], [-2.258, 3.37, 44.891]], "species": ["Au", "Au", "Au", "Y", "Y", "Y", "Au", "Y", "Au", "Au", "Y", "Ge", "Ge", "Ge", "Ge", "Y", "Y", "Ge", "Y", "Ge", "Ge", "Y", "Ge", "Y", "Ge", "Ge", "Ge", "Ge", "Ge", "Ge", "Ge", "Ge", "Ge", "Ge", "Ge", "Ge", "Ge", "Ge", "Ge", "Ge", "Ge", "Ge", "Ge", "Ge", "Ge", "Ge", "Ge", "Ge", "Ge", "Ge", "Ge", "Ge", "Ge", "Ge", "Ge", "Ge", "Ge", "Ge", "Ge", "Ge", "Ge", "Ge", "Ge", "Ge", "Ge", "Ge", "Ge", "Ge", "Ge", "Ge", "Ge", "Ge", "Ge", "Ge", "Ge", "Ge", "Ge", "Ge", "Ge", "Ge", "Ge", "Ge", "Ge", "Ge", "Ge", "Ge", "Ge", "Ge", "Ge", "Ge", "Ge", "Ge", "Ge", "Ge", "Ge", "Ge", "Ge", "Ge", "Ge", "Ge", "Ge", "Ge", "Ge", "Ge", "Ge", "Ge", "Ge", "Ge", "Ge", "Ge", "Ge", "Ge", "Ge", "Ge", "Ge", "Ge", "Ge", "Ge", "Ge", "Ge", "Y", "Ge", "Ge", "Ge", "Ge", "Y", "Y", "Y", "Y", "Ge", "Ge", "Ge", "Y", "Y", "Au", "Y", "Y", "Ge", "Au", "Au", "Au", "Y", "Y", "Au", "Au", "Au", "Au", "Y", "Y", "Y", "Y", "Y", "Y", "Au", "Au", "Au", "Y", "Y", "Y", "Au", "Au", "Au", "Y", "Y", "Y", "Y", "Y", "Y", "Au", "Au", "Au", "Y", "Y", "Y"], "cartesian_positions_angstrom": [[6.234, 10.266, -16.845], [6.257, 2.67, -16.838], [6.24, 6.39, -16.727], [0.688, 4.623, -16.558], [0.457, 0.796, -16.288], [0.472, 8.216, -16.046], [3.589, 0.394, -15.24], [4.718, 4.401, -15.008], [2.821, 6.944, -14.936], [2.087, 2.803, -14.805], [4.765, 9.068, -14.62], [7.532, 10.269, -14.343], [7.431, 3.091, -14.222], [7.442, 5.802, -14.161], [5.218, 6.632, -13.198], [5.832, 0.761, -12.891], [1.937, 11.266, -12.802], [3.653, 2.698, -12.765], [2.101, 5.351, -12.542], [1.2, 2.719, -11.994], [2.338, 8.406, -12.301], [7.389, 8.482, -12.095], [4.522, 9.535, -11.715], [6.144, 4.301, -11.693], [-0.215, 11.078, -10.246], [1.757, 1.24, -10.018], [6.055, 1.578, -10.117], [8.042, 5.788, -10.138], [3.966, 5.556, -10.092], [2.08, 7.199, -10.047], [4.018, 11.41, -10.093], [5.799, 7.22, -10.053], [7.942, 9.931, -8.056], [1.938, 2.813, -8.065], [8.008, 4.342, -8.088], [6.008, 2.868, -8.026], [3.955, 4.247, -8.03], [1.985, 8.586, -8.007], [4.007, 9.982, -8.042], [5.967, 8.501, -7.981], [6.02, 7.095, -6.02], [6.02, 1.419, -6.02], [2.007, 7.095, -6.02], [2.007, 1.419, -6.02], [0.0, 0.0, -6.02], [0.0, 5.676, -6.02], [4.013, 0.0, -6.02], [4.013, 5.676, -6.02], [0.0, 9.932, -4.013], [0.0, 4.257, -4.013], [4.013, 9.932, -4.013], [4.013, 4.257, -4.013], [2.007, 2.838, -4.013], [2.007, 8.514, -4.013], [6.02, 2.838, -4.013], [6.02, 8.514, -4.013], [2.007, 1.419, -2.007], [2.007, 7.095, -2.007], [6.02, 1.419, -2.007], [6.02, 7.095, -2.007], [4.013, 5.676, -2.007], [4.013, 0.0, -2.007], [0.0, 5.676, -2.007], [0.0, 0.0, -2.007], [4.013, 4.257, 0.0], [4.013, 9.932, 0.0], [0.0, 4.257, 0.0], [0.0, 9.932, 0.0], [6.02, 8.514, 0.0], [6.02, 2.838, 0.0], [2.007, 8.514, 0.0], [2.007, 2.838, 0.0], [6.02, 7.095, 2.007], [6.02, 1.419, 2.007], [2.007, 7.095, 2.007], [2.007, 1.419, 2.007], [0.0, 0.0, 2.007], [0.0, 5.676, 2.007], [4.013, 0.0, 2.007], [4.013, 5.676, 2.007], [0.0, 9.932, 4.013], [0.0, 4.257, 4.013], [4.013, 9.932, 4.013], [4.013, 4.257, 4.013], [2.007, 2.838, 4.013], [2.007, 8.514, 4.013], [6.02, 2.838, 4.013], [6.02, 8.514, 4.013], [2.007, 1.419, 6.02], [2.007, 7.095, 6.02], [6.02, 1.419, 6.02], [6.02, 7.095, 6.02], [4.013, 5.676, 6.02], [4.013, 0.0, 6.02], [0.0, 5.676, 6.02], [0.0, 0.0, 6.02], [1.998, 2.888, 7.991], [0.005, 9.887, 7.993], [6.009, 2.866, 7.999], [3.993, 9.903, 8.011], [6.008, 8.512, 8.014], [2.004, 8.468, 8.065], [8.007, 4.299, 8.067], [4.014, 4.301, 8.067], [1.988, 1.366, 9.882], [6.008, 1.408, 9.943], [8.003, 11.337, 9.939], [4.003, 11.339, 9.981], [6.008, 7.216, 10.11], [0.025, 5.701, 10.122], [3.967, 5.702, 10.124], [1.992, 7.185, 10.191], [0.046, 10.066, 12.026], [1.972, 2.439, 12.022], [6.05, 2.635, 12.009], [3.899, 10.05, 12.069], [0.131, 4.068, 12.078], [3.862, 4.02, 12.064], [6.001, 8.683, 12.282], [1.951, 8.447, 12.342], [6.004, 5.798, 12.664], [-0.004, 0.304, 13.93], [3.881, 0.221, 14.103], [0.144, 5.338, 14.493], [3.875, 5.084, 14.445], [3.966, 8.386, 14.68], [-0.064, 8.398, 14.75], [5.799, 2.44, 14.774], [2.03, 2.595, 14.823], [5.958, 10.576, 15.218], [2.015, 10.452, 15.48], [-0.09, 3.624, 16.452], [5.703, 5.575, 16.667], [-0.037, 0.559, 16.832], [3.795, 3.276, 17.052], [2.06, 5.759, 16.784], [4.089, 0.316, 17.498], [7.737, 7.357, 17.476], [4.091, 7.901, 17.615], [6.415, 9.679, 17.733], [6.255, 2.456, 18.038], [1.616, 9.286, 18.32], [1.472, 2.843, 18.759], [4.184, 9.817, 19.948], [4.167, 2.316, 20.054], [4.107, 5.881, 19.854], [0.984, 5.972, 19.523], [6.445, 7.863, 20.068], [6.782, 0.298, 20.098], [6.603, 4.243, 20.266], [2.404, 7.85, 21.523], [2.284, 0.295, 21.334], [2.307, 4.227, 21.661], [0.07, 9.666, 21.887], [0.058, 2.27, 21.882], [-0.07, 6.188, 22.17], [5.179, 9.807, 22.91], [5.111, 2.19, 22.904], [5.127, 6.055, 22.906], [2.267, 9.853, 24.045], [2.246, 2.166, 24.015], [2.239, 6.039, 24.092], [-0.04, 7.923, 24.563], [-0.111, 0.346, 24.295], [-0.163, 4.13, 24.41], [3.8, 7.924, 25.778], [3.911, 0.369, 25.776], [3.873, 4.118, 25.658], [6.31, 9.933, 26.033], [6.299, 2.202, 26.104], [6.238, 5.989, 26.031], [1.214, 9.975, 27.201], [1.122, 2.223, 27.183], [1.139, 5.812, 27.353]]}}], "notes_on_the_results": {"notes": ["at electron barriers under 0.28 eV the Fermi level is inside r²SCAN's own conduction band, whose electrons may hold the barrier up", "in all of its cells the two crystals have mixed, so the interface isn't abrupt: the barrier there is that of the mixed layer found, and not of the contact's own crystal and face, and the interface energy includes the heat of that reaction, as far as this thin cell and short search let it go", "the search could add or remove atoms at the chemical potentials given, as if from a reservoir, and the interface energy includes what that gained; had the two crystals been their only source, with pure elements left over, the same cells would give −0.55 J/m², or less if those elements reacted in turn"]}, "run_times": ["structure search with the learned potential PET-MAD, 2 runs (149 to 174 atoms): 874 to 923 s each on 16 vCPUs (AMD EPYC).", "r²SCAN relaxation in our DFT code (149 atoms): 183 s on 16 vCPUs (AMD EPYC).", "r²SCAN single point in our DFT code (149 atoms): 595 s on 60 vCPUs (Intel Xeon).", "r²SCAN relaxation in our DFT code (174 atoms): 220 s on 60 vCPUs (AMD EPYC).", "r²SCAN single point in our DFT code (174 atoms): 105 s on 60 vCPUs (AMD EPYC)."]}